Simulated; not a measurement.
{"formula": "Ca3Pd3Ga8", "space_group": "Immm", "property": "optical response and colour of a metal", "method": {"name": "r²SCAN", "program": "dft", "known_error": "In our tests on 21 metals, its reflectance near 633 nm missed the measured one by 4 percentage points in the median, but by 19 to 28 in copper, TiN and AuAl₂, and in an earlier test by 38 in VN."}, "notes": ["The spectrum is that of independent particles, without local fields or spin–orbit coupling. The free electrons' damping isn't calculated, but taken as 0.1 eV. The transitions between bands are smeared by 0.1 eV, and their lifetimes, which would smooth peaks and dips, are left out.", "A reflectance is a flat surface's at normal incidence, and the colour is that of its mirror reflection in daylight. They and ε are means over polarisations. The film is free-standing and has that mean ε, and the sunlight is AM1.5G. The sphere is far smaller than the wavelength, and a value for a range is a mean over photon energy. The dip is the lowest clear local minimum from 390 to 750 nm, and its place is only rough.", "The lowest plasmon is taken as the first energy at which ε₁ rises through zero with an ε₂ under 2, or under 5 if that zero is sharp. The strongest peak of energy loss can lie far higher. Over 8 eV ε₁ often grazes zero, so the plasmon can be many eV wide, and another zero could have counted. Its energy hasn't been tested against measurement."], "values": {"unscreened_plasma_energy_of_free_electrons_eV": 3.8, "least_unscreened_plasma_energy_over_polarisations_eV": 3.04, "polarisation_of_plasmon_and_onset": "along a", "lowest_plasmon_eV": 13.47, "interband_onset_eV": null, "reflectance_percent": {"450 nm": 54, "550 nm": 58, "633 nm": 59, "650 nm": 59}, "permittivity_at_633_nm": {"ε1": -3.1, "ε2": 24}, "dip_in_reflectance": {"wavelength_nm": 440, "reflectance_percent": 54}, "interband_ε2": {"0.5 eV": 50, "0.75 eV": 35, "1 eV": 32, "1.25 eV": 30, "1.5 eV": 26, "2 eV": 23, "3 eV": 16, "5 eV": 5.7}, "plasmonic_quality_−ε1/ε2_at_633_nm": 0.13, "colour_CIELAB": {"L*": 81, "a*": -1, "b*": 3, "C*": 3}, "sunlight_absorbed_by_an_opaque_piece_percent": 40, "daylight_through_a_10_nm_film_percent": 20, "width_of_hyperbolic_range_eV": 0.0, "absorption_of_a_small_sphere_in_water_um2_per_um3": {"400 to 700 nm": 14, "700 to 1350 nm": 4.9}, "mean_interband_ε2_from_800_to_2500_nm": 33}, "structure": {"cell": {"a": 4.245, "b": 9.799, "c": 12.519}, "sites": [["Ca", "2a", 0, 0, 0], ["Ca", "4i", 0, 0, 0.3225], ["Pd", "2d", 0.5, 0, 0.5], ["Pd", "4h", 0, 0.2299, 0.5], ["Ga", "8l", 0, 0.2815, 0.1232], ["Ga", "8l", 0, 0.364, 0.3248]], "relaxed_in": "r²SCAN", "starting_structure": "a calculated one from the Alexandria database"}, "ground_state": {"method": "r²SCAN", "program": "dft", "energy_above_hull_meV_per_atom": 16, "magnetic_order": "none"}, "notes_on_the_results": {"notes": ["The free electrons' plasma energy is 3.80 eV (4.5 along a, 3.7 along b and 3.0 along c). The plasmon is given for light polarised along a, where the crystal conducts best. That polarisation's ε₁ first rises through zero at 1.00 eV, but with an ε₂ of 24 that is too damped to count as a plasmon. The lowest zero that is sharp, or has little loss, is the plasmon at 13.47 eV.", "For light polarised along a, the ε₂ of the transitions between bands is already over 1 at 0.3 eV, the lowest energy that is looked at, so no onset is given. A clear window, in which it stays under 1 just above the plasmon, is looked for only where the plasmon lies under 5 eV.", "At 633 nm, depending on the polarisation, it reflects 62% along a, 56% along b and 59% along c, a contrast of 6 points.", "The absorption of a small sphere of it in water has no strong, clear peak between 0.5 and 5 eV, but rises to 89 μm² per μm³ by 5 eV. The sphere's plasmon needs ε₁ near −3.5 and a small ε₂.", "From 0.55 eV to 1.89 eV, ε₁ is negative for one polarisation and positive for another, and that is the widest of several such stretches. But to count as hyperbolic it has to be larger in size than ε₂ in both, and no such range is 0.05 eV wide. Within that stretch it comes nearest at 1.30 eV, where ε is 6.9 + 23i along a, −7.4 + 24i along b and 1.6 + 40i along c."]}, "run_times": {"this_property": ["r²SCAN single point with independent-particle optics (14 atoms, 288 k-points, 144-point k-mesh for the optics, 202 bands, k·p interpolation between the k-points): 61 s on 16 vCPUs (AMD EPYC)."]}}